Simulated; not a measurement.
{"series": "added O, on bare Au(100)", "what_changes": "the coverage", "about": "These values are gathered from the members' own records, and the series may have further members that aren't given here. A pair of members is compared in the methods that have both. The methods disagree on it if two put it in opposite orders, each by more than any stated margin, and it's otherwise too close to tell if one is within that margin. Signs are counted likewise. A percentage is null where the mean size is within the margin. Agreement between methods doesn't show that they're right.", "quantities": [{"quantity": "the mean energy of 1/2 O₂(g) → O(surface), in eV", "methods_and_checks": ["r²SCAN+rVV10, on the lowest structures that a search on learned potentials and DFT's relaxations found. A mean or a change counts from the starting surface. RPBE and rev-vdW-DF2 are single points on the r²SCAN+rVV10 structures and lattice, and of those only rev-vdW-DF2 has dispersion. The cell keeps the untreated lattice, so a modified layer can be strained. Energies have no zero-point, thermal or spin–orbit terms, and none is a barrier. Against measurements, r²SCAN+rVV10 overbound atoms on metals by a mean 12% of their bonds (28% for halogens), where RPBE erred by 5%, and its shifts of levels were off by 38%. Both missed our marks."], "members": [{"member": "0.7 per nm², or 1/16 for each (1×1) cell of the unreconstructed face", "note": "The added atoms lie on the surface, and break none of its back bonds.", "r²SCAN+rVV10": -0.01, "RPBE": 0.43, "rev-vdW-DF2": 0.01}, {"member": "3.0 per nm², or 1/4 for each (1×1) cell of the unreconstructed face", "note": "Back bonds broken in the cell: 12. Added atoms that lie beneath a neighbour: 0. Atoms other than H, N, O, S and halogens that lie over 1.2 Å from the starting places that they best match: 4 Au (up to 1.2 Å).", "r²SCAN+rVV10": -0.47, "RPBE": -0.03, "rev-vdW-DF2": -0.43}, {"member": "5.9 per nm², or 1/2 for each (1×1) cell of the unreconstructed face", "note": "Back bonds broken in the cell: 16. Added atoms that lie beneath a neighbour: 0. Atoms other than H, N, O, S and halogens that lie over 1.2 Å from the starting places that they best match: 4 Au (up to 1.9 Å).", "r²SCAN+rVV10": -0.52, "RPBE": -0.04, "rev-vdW-DF2": -0.45}, {"member": "8.9 per nm², or 3/4 for each (1×1) cell of the unreconstructed face", "note": "Back bonds broken in the cell: 33. Added atoms that lie beneath a neighbour: 2. Atoms other than H, N, O, S and halogens that lie over 1.2 Å from the starting places that they best match: 8 Au (up to 2.0 Å). With so many moved, another matching of the atoms could give far fewer broken and new bonds. New bonds among the surface's own atoms: 3 Au–Au.", "r²SCAN+rVV10": -0.4, "RPBE": 0.06, "rev-vdW-DF2": -0.34}, {"member": "11.9 per nm², or 1 for each (1×1) cell of the unreconstructed face", "note": "Back bonds broken in the cell: 38. Added atoms that lie beneath a neighbour: 0. Atoms other than H, N, O, S and halogens that lie over 1.2 Å from the starting places that they best match: 8 Au (up to 1.9 Å). With so many moved, another matching of the atoms could give far fewer broken and new bonds.", "r²SCAN+rVV10": -0.42, "RPBE": 0.05, "rev-vdW-DF2": -0.37}, {"member": "17.8 per nm², or 3/2 for each (1×1) cell of the unreconstructed face", "note": "Back bonds broken in the cell: 84. Added atoms that lie beneath a neighbour: 8. Atoms other than H, N, O, S and halogens that lie over 1.2 Å from the starting places that they best match: 20 Au (up to 2.9 Å; 12 lifted by over 1.5 Å, and at most 2.6). With so many moved, another matching of the atoms could give far fewer broken and new bonds. The added atoms have parted a group of 8 of its own atoms from the rest, so which atom came from where is unsure.", "r²SCAN+rVV10": -0.33, "RPBE": 0.11, "rev-vdW-DF2": -0.29}, {"member": "23.8 per nm², or 2 for each (1×1) cell of the unreconstructed face", "note": "Back bonds broken in the cell: 84. Added atoms that lie beneath a neighbour: 16. Atoms other than H, N, O, S and halogens that lie over 1.2 Å from the starting places that they best match: 20 Au (up to 3.4 Å; 12 lifted by over 1.5 Å, and at most 2.7). With so many moved, another matching of the atoms could give far fewer broken and new bonds. New bonds among the surface's own atoms: 4 Au–Au. The added atoms have parted a group of 12 of its own atoms from the rest, so which atom came from where is unsure. Its own record lists a doubt.", "r²SCAN+rVV10": -0.34, "RPBE": 0.07, "rev-vdW-DF2": -0.33}], "agreement": {"margin": 0.03, "all methods": {"on_each_member's_sign": {"agree": 1, "disagree": 4, "too_close_to_tell": 2}, "on_each_pair's_order": {"agree": 16, "disagree": 0, "too_close_to_tell": 5}}, "RPBE against r²SCAN+rVV10": {"on_each_member's_sign": {"agree": 1, "disagree": 4, "too_close_to_tell": 2}, "on_each_pair's_order": {"agree": 16, "disagree": 0, "too_close_to_tell": 5}, "mean_difference": 0.449, "mean_absolute_difference_as_percent_of_the_mean_size": 126.1, "mean_absolute_difference_in_changes_between_members_as_percent_of_their_mean_size": 15.3}, "rev-vdW-DF2 against r²SCAN+rVV10": {"on_each_member's_sign": {"agree": 6, "disagree": 0, "too_close_to_tell": 1}, "on_each_pair's_order": {"agree": 17, "disagree": 0, "too_close_to_tell": 4}, "mean_difference": 0.0414, "mean_absolute_difference_as_percent_of_the_mean_size": 11.6, "mean_absolute_difference_in_changes_between_members_as_percent_of_their_mean_size": 14.3}}}, {"quantity": "the change of the work function, in eV", "methods_and_checks": [{"for": ["0.7 per nm², or 1/16 for each (1×1) cell of the unreconstructed face"], "about": "r²SCAN+rVV10, on the lowest structures that a search on learned potentials and DFT's relaxations found. A mean or a change counts from the starting surface. RPBE and rev-vdW-DF2 are single points on the r²SCAN+rVV10 structures and lattice, and of those only rev-vdW-DF2 has dispersion. The cell keeps the untreated lattice, so a modified layer can be strained. Energies have no zero-point, thermal or spin–orbit terms, and none is a barrier. Against measurements, r²SCAN+rVV10 overbound atoms on metals by a mean 12% of their bonds (28% for halogens), where RPBE erred by 5%, and its shifts of levels were off by 38%. Both missed our marks."}, {"for": ["3.0 per nm², or 1/4 for each (1×1) cell of the unreconstructed face", "5.9 per nm², or 1/2 for each (1×1) cell of the unreconstructed face", "8.9 per nm², or 3/4 for each (1×1) cell of the unreconstructed face", "11.9 per nm², or 1 for each (1×1) cell of the unreconstructed face", "17.8 per nm², or 3/2 for each (1×1) cell of the unreconstructed face", "23.8 per nm², or 2 for each (1×1) cell of the unreconstructed face"], "about": "r²SCAN+rVV10, on the lowest structures that a search on learned potentials and DFT's relaxations found. A mean or a change counts from the starting surface. RPBE and rev-vdW-DF2 are single points on the r²SCAN+rVV10 structures and lattice, and of those only rev-vdW-DF2 has dispersion. The cell keeps the untreated lattice, so a modified layer can be strained. Energies have no zero-point, thermal or spin–orbit terms, and none is a barrier. Against measurements, r²SCAN+rVV10 overbound atoms on metals by a mean 12% of their bonds (28% for halogens), where RPBE erred by 5%, and its shifts of levels were off by 38%. Both missed our marks. A rebuilt layer's shift of levels depends on the structure that its search ended in, which all the methods share. In 76 such layers a second search moved it by a mean 22% (0.24 eV) in r²SCAN+rVV10, and by up to 2 eV, with a change of sign. It moved 78 plain overlayers' shifts by a mean 4%, and seven of those by 0.05 to 0.5 eV."}], "members": [{"member": "0.7 per nm², or 1/16 for each (1×1) cell of the unreconstructed face", "r²SCAN+rVV10": 0.18, "RPBE": 0.17, "rev-vdW-DF2": 0.16}, {"member": "3.0 per nm², or 1/4 for each (1×1) cell of the unreconstructed face", "r²SCAN+rVV10": 0.28, "RPBE": 0.25, "rev-vdW-DF2": 0.24}, {"member": "5.9 per nm², or 1/2 for each (1×1) cell of the unreconstructed face", "r²SCAN+rVV10": 0.52, "RPBE": 0.48, "rev-vdW-DF2": 0.46}, {"member": "8.9 per nm², or 3/4 for each (1×1) cell of the unreconstructed face", "r²SCAN+rVV10": 0.77, "RPBE": 0.69, "rev-vdW-DF2": 0.65}, {"member": "11.9 per nm², or 1 for each (1×1) cell of the unreconstructed face", "r²SCAN+rVV10": 1.21, "RPBE": 1.08, "rev-vdW-DF2": 1.03}, {"member": "17.8 per nm², or 3/2 for each (1×1) cell of the unreconstructed face", "r²SCAN+rVV10": 0.27, "RPBE": 0.24, "rev-vdW-DF2": 0.22}, {"member": "23.8 per nm², or 2 for each (1×1) cell of the unreconstructed face", "note": "Its own record lists a doubt.", "r²SCAN+rVV10": 0.45, "RPBE": 0.42, "rev-vdW-DF2": 0.39}], "agreement": {"margin": 0.03, "all methods": {"on_each_member's_sign": {"agree": 7, "disagree": 0}, "on_each_pair's_order": {"agree": 20, "disagree": 0, "too_close_to_tell": 1}}, "RPBE against r²SCAN+rVV10": {"on_each_member's_sign": {"agree": 7, "disagree": 0}, "on_each_pair's_order": {"agree": 20, "disagree": 0, "too_close_to_tell": 1}, "mean_difference": -0.05, "mean_absolute_difference_as_percent_of_the_mean_size": 9.5, "mean_absolute_difference_in_changes_between_members_as_percent_of_their_mean_size": 10.9}, "rev-vdW-DF2 against r²SCAN+rVV10": {"on_each_member's_sign": {"agree": 7, "disagree": 0}, "on_each_pair's_order": {"agree": 20, "disagree": 0, "too_close_to_tell": 1}, "mean_difference": -0.0757, "mean_absolute_difference_as_percent_of_the_mean_size": 14.4, "mean_absolute_difference_in_changes_between_members_as_percent_of_their_mean_size": 15.0}}}, {"quantity": "the energy to take off Au(g), in eV", "methods_and_checks": ["r²SCAN+rVV10. Each value is one local removal from the lowest structure that a search found, with ligands from within 5 Å. What stays behind was only relaxed, so a value is an upper bound, and can jump by several eV between members with the atom that was within reach and how well its hole heals. All the methods share those structures, so their agreement doesn't make such a jump a trend in etching. None has been checked against a measurement. RPBE and rev-vdW-DF2 are single points on the r²SCAN+rVV10 structures and lattice, and of those only rev-vdW-DF2 has dispersion. The cell keeps the untreated lattice, so a modified layer can be strained. Energies have no zero-point, thermal or spin–orbit terms, and none is a barrier."], "members": [{"member": "0.7 per nm², or 1/16 for each (1×1) cell of the unreconstructed face", "note": "Bonds cut: 8 Au–Au and 1 Au–O.", "r²SCAN+rVV10": 4.07, "RPBE": 2.64, "rev-vdW-DF2": 3.63}, {"member": "3.0 per nm², or 1/4 for each (1×1) cell of the unreconstructed face", "note": "Bonds cut: 7 Au–Au and 1 Au–O.", "r²SCAN+rVV10": 4.19, "RPBE": 2.67, "rev-vdW-DF2": 3.71}, {"member": "5.9 per nm², or 1/2 for each (1×1) cell of the unreconstructed face", "note": "Bonds cut: 7 Au–Au and 1 Au–O.", "r²SCAN+rVV10": 4.46, "RPBE": 3.0, "rev-vdW-DF2": 3.98}, {"member": "8.9 per nm², or 3/4 for each (1×1) cell of the unreconstructed face", "note": "Bonds cut: 2 Au–Au and 2 Au–O.", "r²SCAN+rVV10": 4.18, "RPBE": 2.72, "rev-vdW-DF2": 3.62}, {"member": "11.9 per nm², or 1 for each (1×1) cell of the unreconstructed face", "note": "Bonds cut: 6 Au–Au and 2 Au–O.", "r²SCAN+rVV10": 4.62, "RPBE": 3.16, "rev-vdW-DF2": 4.1}, {"member": "17.8 per nm², or 3/2 for each (1×1) cell of the unreconstructed face", "note": "Bonds cut: 2 Au–O and 3 Au–Au.", "r²SCAN+rVV10": 4.4, "RPBE": 2.7, "rev-vdW-DF2": 3.88}, {"member": "23.8 per nm², or 2 for each (1×1) cell of the unreconstructed face", "note": "Bonds cut: 2 Au–Au and 4 Au–O. Its own record lists a doubt.", "r²SCAN+rVV10": 4.52, "RPBE": 3.22, "rev-vdW-DF2": 4.21}], "agreement": {"margin": 0.03, "all methods": {"on_each_member's_sign": {"agree": 7, "disagree": 0}, "on_each_pair's_order": {"agree": 15, "disagree": 2, "too_close_to_tell": 4}}, "RPBE against r²SCAN+rVV10": {"on_each_member's_sign": {"agree": 7, "disagree": 0}, "on_each_pair's_order": {"agree": 16, "disagree": 1, "too_close_to_tell": 4}, "mean_difference": -1.48, "mean_absolute_difference_as_percent_of_the_mean_size": 33.9, "mean_absolute_difference_in_changes_between_members_as_percent_of_their_mean_size": 53.1}, "rev-vdW-DF2 against r²SCAN+rVV10": {"on_each_member's_sign": {"agree": 7, "disagree": 0}, "on_each_pair's_order": {"agree": 18, "disagree": 1, "too_close_to_tell": 2}, "mean_difference": -0.473, "mean_absolute_difference_as_percent_of_the_mean_size": 10.9, "mean_absolute_difference_in_changes_between_members_as_percent_of_their_mean_size": 36.5}}}, {"quantity": "the energy to take off AuO(g), in eV", "methods_and_checks": ["r²SCAN+rVV10. Each value is one local removal from the lowest structure that a search found, with ligands from within 5 Å. What stays behind was only relaxed, so a value is an upper bound, and can jump by several eV between members with the atom that was within reach and how well its hole heals. All the methods share those structures, so their agreement doesn't make such a jump a trend in etching. None has been checked against a measurement. RPBE and rev-vdW-DF2 are single points on the r²SCAN+rVV10 structures and lattice, and of those only rev-vdW-DF2 has dispersion. The cell keeps the untreated lattice, so a modified layer can be strained. Energies have no zero-point, thermal or spin–orbit terms, and none is a barrier."], "members": [{"member": "0.7 per nm², or 1/16 for each (1×1) cell of the unreconstructed face", "note": "Bonds cut: 8 Au–Au and 3 Au–O. It had none of its 1 ligand, and took 1 from other atoms.", "r²SCAN+rVV10": 4.45, "RPBE": 2.83, "rev-vdW-DF2": 4.07}, {"member": "3.0 per nm², or 1/4 for each (1×1) cell of the unreconstructed face", "note": "Bonds cut: 7 Au–Au and 2 Au–O. It had 1 of its 1 ligand already.", "r²SCAN+rVV10": 5.21, "RPBE": 3.43, "rev-vdW-DF2": 4.74}, {"member": "5.9 per nm², or 1/2 for each (1×1) cell of the unreconstructed face", "note": "Bonds cut: 8 Au–Au and 3 Au–O. It had none of its 1 ligand, and took 1 from other atoms.", "r²SCAN+rVV10": 5.6, "RPBE": 3.71, "rev-vdW-DF2": 5.06}, {"member": "8.9 per nm², or 3/4 for each (1×1) cell of the unreconstructed face", "note": "Bonds cut: 4 Au–Au and 3 Au–O. It had 1 of its 1 ligand already.", "r²SCAN+rVV10": 4.27, "RPBE": 2.57, "rev-vdW-DF2": 3.76}, {"member": "11.9 per nm², or 1 for each (1×1) cell of the unreconstructed face", "note": "Bonds cut: 6 Au–Au and 3 Au–O. It had 1 of its 1 ligand already.", "r²SCAN+rVV10": 6.04, "RPBE": 4.09, "rev-vdW-DF2": 5.41}, {"member": "17.8 per nm², or 3/2 for each (1×1) cell of the unreconstructed face", "note": "Bonds cut: 3 Au–O and 4 Au–Au. It had 1 of its 1 ligand already.", "r²SCAN+rVV10": 5.47, "RPBE": 3.14, "rev-vdW-DF2": 4.81}, {"member": "23.8 per nm², or 2 for each (1×1) cell of the unreconstructed face", "note": "Bonds cut: 2 Au–Au and 5 Au–O. It had 1 of its 1 ligand already. Its own record lists a doubt.", "r²SCAN+rVV10": 5.97, "RPBE": 3.49, "rev-vdW-DF2": 5.26}], "agreement": {"margin": 0.03, "all methods": {"on_each_member's_sign": {"agree": 7, "disagree": 0}, "on_each_pair's_order": {"agree": 19, "disagree": 2}}, "RPBE against r²SCAN+rVV10": {"on_each_member's_sign": {"agree": 7, "disagree": 0}, "on_each_pair's_order": {"agree": 19, "disagree": 2}, "mean_difference": -1.96, "mean_absolute_difference_as_percent_of_the_mean_size": 37.2, "mean_absolute_difference_in_changes_between_members_as_percent_of_their_mean_size": 45.9}, "rev-vdW-DF2 against r²SCAN+rVV10": {"on_each_member's_sign": {"agree": 7, "disagree": 0}, "on_each_pair's_order": {"agree": 21, "disagree": 0}, "mean_difference": -0.557, "mean_absolute_difference_as_percent_of_the_mean_size": 10.5, "mean_absolute_difference_in_changes_between_members_as_percent_of_their_mean_size": 17.0}}}]}